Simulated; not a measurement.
{"formula": "CsBaZnF6", "space_group": "Imma", "property": "band gap", "method": {"name": "HSE06, without phonons or spin–orbit coupling", "program": "dft", "known_error": "We have no test on such magnets, and in our tests on 44 magnetic insulators of 3d metals HSE06 missed the measured gap by 0.7 eV on average."}, "notes": ["Coordinates of k are in the reciprocal axes of the conventional cell.", "The remaining notes are on the crystal's structure and ground state.", "r²SCAN can choose the wrong magnetic order, or give one to a crystal that really has none."], "structure": {"cell": {"a": 7.896, "b": 8.343, "c": 10.281}, "sites": [["Cs", "4e", 0, 0.25, 0.5906], ["Ba", "4a", 0, 0, 0], ["Zn", "4c", 0.25, 0.25, 0.25], ["F", "4e", 0, 0.25, 0.1783], ["F", "4e", 0, 0.25, 0.8658], ["F", "16j", 0.2087, 0.0905, 0.3745]], "relaxed_in": "r²SCAN", "starting_structure": "a calculated one from the Alexandria database"}, "values": {"band_gap_eV": 1.65, "gap_type": "direct", "valence_top_at": "zone-boundary point k = (0.5, 0, 0.5)", "conduction_bottom_at": "zone-boundary point k = (0.5, 0, 0.5)", "least_direct_gap_eV": 1.65, "sizes_of_the_largest_moments_within_atomic_spheres_μB": {"Zn": 0.31, "F": 0.17}}, "ground_state": {"method": "r²SCAN", "program": "dft", "energy_above_hull_meV_per_atom": 31, "band_gap_eV": 0.41, "magnetic_order": "antiferromagnetic"}, "run_times": {"this_property": ["HSE06 single point with band energies (18 atoms, 3×3×3 k-mesh, bands at 5 k-points, spin-polarised): 29 s on 16 vCPUs (AMD EPYC)."]}}